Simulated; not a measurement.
{"formula": "Rb3InV2O8", "space_group": "P-3m1", "property": "band gap", "method": {"name": "HSE06, without phonons or spin–orbit coupling, but for the values that name the coupling", "program": "dft"}, "structure": {"cell": {"a": 5.881, "c": 7.79}, "sites": [["Rb", "1a", 0, 0, 0], ["Rb", "2d", "1/3", "2/3", 0.2986], ["In", "1b", 0, 0, 0.5], ["V", "2d", "1/3", "2/3", 0.7353], ["O", "2d", "1/3", "2/3", 0.9468], ["O", "6i", 0.1725, 0.8275, 0.6622]], "relaxed_in": "r²SCAN", "starting_structure": "a calculated one, made by putting other elements into a structure from the Materials Project or the Crystallography Open Database and relaxing it with the learned potential PET-OMat"}, "values": {"band_gap_eV": 5.08, "gap_type": "direct", "valence_top_at": "M", "conduction_bottom_at": "M", "least_direct_gap_eV": 5.08, "band_gap_with_spin_orbit_eV": 5.08}, "ground_state": {"method": "r²SCAN", "program": "dft", "energy_above_hull_meV_per_atom": 0, "band_gap_eV": 3.9, "magnetic_order": "none"}, "notes_on_the_results": {"notes": ["Spin–orbit coupling doesn't change the gap in r²SCAN on this structure, and so is taken not to change HSE06's."], "on_the_method": {"known_error": "In our tests on 35 oxides of early transition metals to which it gave over 4 eV, HSE06's gap was always wider than the measured one, mostly an edge of absorption, by 1.0 eV on average."}}, "run_times": {"this_property": ["HSE06 single point with band energies (14 atoms, 36 k-points, bands at 3 k-points): 15 s on 16 vCPUs (AMD EPYC).", "r²SCAN+SOC single point with band energies (14 atoms, 48 k-points, with a search for the band edges over many further k-points): 8 s on 16 vCPUs (AMD EPYC).", "Together these used 6.1 vCPU-minutes.", "Of these, the runs added for a study of the band edges with spin–orbit coupling (methods run: r²SCAN+SOC) used 2.1 vCPU-minutes.", "A calculation may also rest on runs that weren't added for it."]}}